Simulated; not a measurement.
{"material": "amorphous Al₀.₉Si₀.₁O₀.₃₄N₀.₈ on 4H-SiC", "family": "amorphous insulators on GaN and silicon carbide", "design": {"channel": "4H-SiC", "host": "Al", "guest": "Si", "share": 0.1, "nitrogen": 0.7}, "what": "one cell of amorphous Al₀.₉Si₀.₁O₀.₃₄N₀.₈", "formula": "Al55N49O21Si6", "method": "Quenched from the melt with the learned potential PET-MAD, which also gave the vibrations, and relaxed with its cell in r²SCAN (our DFT code). The gap with vibrations is from one snapshot, so its difference from the gap at rest is noisy. A gap is at Γ. It passes over one filled level for every 20 anions, and up to as many empty ones that are spread over fewer than ten atoms. Our DFT code is version 0.2.0, and VASP is version 6.6.1, in our patched build r10. PET-MAD gives forces in two ways, as the gradient of its energy and by a quicker direct prediction, which needn't agree with it. This cell was quenched with the gradient, and the glasses in the method's own check against measurements with the direct forces. The optical permittivity is from r²SCAN in VASP.", "check_against_measurements": {"summary": "Barriers for holes were compared with 18 photoemission values from three groups, mostly of simple oxides on GaN. A change of insulator within one group's values was 0.63 eV off, against 1.03 eV for predicting no change, but among the metal oxides alone it was hardly better than predicting no change. Barriers for electrons failed the same check (1.6 eV off, no better than no change), and oxynitrides, the interface's own dipole and the other properties are unchecked.", "properties": {"barrier for holes": {"bar": "missed, with an error in a change of 0.63 eV, where 0.5 was allowed and predicting no change gives 1.03", "least_change_taken_as_resolved": "0.65 eV"}}, "failed": {"barrier for electrons": "an error in a change of 1.63 eV, against a bar of 0.50 and 1.60 for predicting no change"}}, "known_limit": "Against 12 measured cases on GaN and SiC, ten of this method's conduction edges were within about 0.8 eV, as often high as low. MgO's was about 3 eV too low, and that of an oxide of Al and Ti 1.5 eV too high. So a change in the barrier for electrons between insulators was no better than predicting none.", "caveats": ["By our own rule, a cell is partly crystallised if its cations' strongest Bragg peak is over half a perfect crystal's. Glassy ones have 0.15 to 0.4 of it, and some lie between.", "The hybrid's gaps of these glasses can miss those of real films by about 2 eV either way. Silica's is 9.9 eV against a measured 8.9 (Afanas'ev and Stesmans, 2000), and MgO's barriers on GaN are 2.3 eV for holes and 0.1 for electrons, against a measured 1.2 and 2.8 (Supardan and colleagues, 2019)."], "quench_ps": 13.8, "partly_crystallised": false, "density_g_cm3": 3.033, "optical_permittivity_zz": 3.878, "gap_ev": {"r2scan": 2.907, "hse06": 3.703, "dielectric_dependent_pbe0": 4.505, "dielectric_dependent_pbe0_with_vibrations": 4.495}, "cations": {"Al": {"anions_around": 4.127, "median_bond_angstrom": 1.875}, "Si": {"anions_around": 4.0, "median_bond_angstrom": 1.772}}, "largest_force_left_ev_angstrom": 0.053, "structure_from_learned_potential": {"lattice_angstrom": [[11.371, 0.0, 0.0], [0.0, 11.371, 0.0], [0.0, 0.0, 11.371]], "sites_fractional": [["O", 0.7632, 0.2594, 0.2988], ["N", 0.5922, 0.5198, 0.2397], ["Al", 0.2593, 0.0687, 0.4199], ["N", 0.1444, 0.2987, 0.9708], ["O", 0.5214, 0.6544, 0.8816], ["Al", 0.3092, 0.3195, 0.0243], ["O", 0.661, 0.0399, 0.3516], ["Si", 0.2718, 0.4838, 0.6829], ["N", 0.2748, 0.3273, 0.6936], ["Al", 0.5831, 0.1244, 0.7696], ["N", 0.291, 0.7102, 0.9358], ["Al", 0.89, 0.2022, 0.2239], ["O", 0.3414, 0.2172, 0.1543], ["Al", 0.4241, 0.7541, 0.523], ["O", 0.7629, 0.9308, 0.9694], ["Al", 0.2562, 0.7431, 0.7717], ["N", 0.1527, 0.9527, 0.3525], ["Al", 0.0782, 0.9927, 0.8371], ["Al", 0.6577, 0.1219, 0.2199], ["N", 0.3916, 0.7852, 0.6919], ["Al", 0.8971, 0.3432, 0.8283], ["Al", 0.3353, 0.8567, 0.002], ["Al", 0.0934, 0.46, 0.4604], ["Al", 0.1897, 0.569, 0.1955], ["O", 0.711, 0.7207, 0.3007], ["O", 0.734, 0.6881, 0.5318], ["Al", 0.5603, 0.6768, 0.3112], ["N", 0.1213, 0.5234, 0.0534], ["N", 0.0299, 0.3743, 0.7477], ["Al", 0.9645, 0.4164, 0.273], ["Al", 0.5183, 0.9778, 0.3891], ["N", 0.5455, 0.2527, 0.6759], ["N", 0.3846, 0.4648, 0.0361], ["N", 0.8021, 0.9202, 0.5136], ["N", 0.6867, 0.3295, 0.0718], ["N", 0.3306, 0.8967, 0.1606], ["Si", 0.9971, 0.7867, 0.8059], ["N", 0.4028, 0.5009, 0.7599], ["Al", 0.398, 0.9494, 0.6416], ["Al", 0.0182, 0.1928, 0.4591], ["Al", 0.7617, 0.6057, 0.2033], ["Al", 0.1446, 0.6323, 0.9383], ["N", 0.3831, 0.3378, 0.3865], ["Al", 0.3758, 0.5043, 0.4086], ["Al", 0.7672, 0.2062, 0.0004], ["Al", 0.2463, 0.8237, 0.2827], ["Al", 0.5584, 0.5306, 0.7884], ["N", 0.4987, 0.6177, 0.4592], ["N", 0.6881, 0.4107, 0.5164], ["N", 0.1772, 0.5865, 0.762], ["N", 0.3997, 0.0868, 0.3427], ["N", 0.1368, 0.8454, 0.7997], ["N", 0.941, 0.7264, 0.4102], ["Si", 0.0356, 0.403, 0.0293], ["Al", 0.4888, 0.8707, 0.1649], ["Al", 0.9427, 0.9415, 0.6036], ["N", 0.943, 0.0961, 0.34], ["O", 0.0072, 0.0299, 0.9721], ["N", 0.4007, 0.2461, 0.9055], ["O", 0.2975, 0.0122, 0.978], ["Al", 0.7207, 0.4581, 0.9792], ["N", 0.6062, 0.4151, 0.8758], ["Al", 0.9865, 0.6976, 0.5544], ["N", 0.7249, 0.6172, 0.029], ["Al", 0.0122, 0.6596, 0.2934], ["Al", 0.0269, 0.5291, 0.7162], ["Al", 0.5127, 0.8243, 0.806], ["O", 0.0272, 0.5511, 0.5628], ["Al", 0.8452, 0.1619, 0.6599], ["Al", 0.1516, 0.2847, 0.8007], ["N", 0.988, 0.0984, 0.6011], ["O", 0.8142, 0.468, 0.265], ["Al", 0.3374, 0.0988, 0.8549], ["N", 0.9249, 0.6789, 0.7166], ["N", 0.7636, 0.1917, 0.5256], ["N", 0.1788, 0.1979, 0.4859], ["O", 0.9667, 0.9141, 0.1714], ["O", 0.5012, 0.6992, 0.1426], ["N", 0.8005, 0.1082, 0.1269], ["N", 0.0858, 0.5149, 0.3097], ["N", 0.2925, 0.7729, 0.4324], ["Al", 0.0515, 0.1769, 0.0368], ["N", 0.984, 0.3131, 0.1468], ["Al", 0.8814, 0.9882, 0.0587], ["Al", 0.5579, 0.2897, 0.9622], ["Al", 0.1576, 0.1063, 0.6273], ["Al", 0.1849, 0.8705, 0.4954], ["O", 0.519, 0.8387, 0.3128], ["N", 0.9132, 0.6607, 0.1634], ["N", 0.5207, 0.9137, 0.5371], ["O", 0.7187, 0.0441, 0.7132], ["N", 0.7841, 0.2906, 0.7307], ["Al", 0.7965, 0.7775, 0.4199], ["Al", 0.4534, 0.5343, 0.1606], ["N", 0.9983, 0.7262, 0.9483], ["Al", 0.2879, 0.3136, 0.519], ["N", 0.261, 0.9943, 0.5696], ["N", 0.9667, 0.3433, 0.4246], ["Al", 0.4282, 0.3291, 0.7617], ["O", 0.5553, 0.2439, 0.2416], ["N", 0.6733, 0.8216, 0.746], ["O", 0.6568, 0.5776, 0.6886], ["Al", 0.6371, 0.5595, 0.5303], ["Al", 0.6655, 0.9185, 0.6077], ["O", 0.5723, 0.0084, 0.1445], ["N", 0.4584, 0.0143, 0.7759], ["Al", 0.7746, 0.9292, 0.8141], ["N", 0.6337, 0.1402, 0.9261], ["O", 0.0563, 0.8378, 0.5747], ["Al", 0.3816, 0.5722, 0.916], ["N", 0.1764, 0.1178, 0.7886], ["O", 0.3341, 0.5566, 0.2619], ["Si", 0.0496, 0.0128, 0.2613], ["Al", 0.5926, 0.7068, 0.0108], ["Si", 0.678, 0.2992, 0.6197], ["Al", 0.8904, 0.6148, 0.0098], ["Al", 0.7584, 0.6935, 0.6881], ["N", 0.2536, 0.4803, 0.5264], ["Al", 0.8025, 0.3296, 0.4402], ["Si", 0.4181, 0.2287, 0.2902], ["Al", 0.0176, 0.7742, 0.1113], ["N", 0.9022, 0.4596, 0.9532], ["N", 0.9267, 0.9197, 0.7702], ["Al", 0.28, 0.0579, 0.1369], ["Al", 0.669, 0.376, 0.2275], ["N", 0.124, 0.0954, 0.1627], ["N", 0.519, 0.8589, 0.9762], ["O", 0.9073, 0.2214, 0.9319], ["Al", 0.7938, 0.0634, 0.4303], ["N", 0.1411, 0.7281, 0.2049], ["Al", 0.6119, 0.9958, 0.9957]]}, "structure_after_r2scan": {"lattice_angstrom": [[11.144, -0.08, -0.048], [-0.08, 11.326, -0.123], [-0.048, -0.123, 11.606]], "sites_fractional": [["O", 0.7642, 0.2588, 0.2967], ["N", 0.5927, 0.5243, 0.2394], ["Al", 0.26, 0.0687, 0.4219], ["N", 0.1439, 0.2982, 0.9727], ["O", 0.5257, 0.6542, 0.8781], ["Al", 0.3102, 0.3199, 0.024], ["O", 0.6623, 0.0369, 0.3493], ["Si", 0.2716, 0.4831, 0.6823], ["N", 0.2703, 0.3263, 0.6904], ["Al", 0.5847, 0.1254, 0.7694], ["N", 0.293, 0.7093, 0.9342], ["Al", 0.8947, 0.2008, 0.2269], ["O", 0.3435, 0.2171, 0.1533], ["Al", 0.4223, 0.7536, 0.5226], ["O", 0.7629, 0.9312, 0.9664], ["Al", 0.2563, 0.7412, 0.7728], ["N", 0.1519, 0.9521, 0.3524], ["Al", 0.0799, 0.9943, 0.8391], ["Al", 0.6599, 0.1224, 0.2232], ["N", 0.3903, 0.7832, 0.6887], ["Al", 0.891, 0.3418, 0.8309], ["Al", 0.3366, 0.8579, 0.0008], ["Al", 0.0934, 0.4637, 0.4577], ["Al", 0.1901, 0.5701, 0.1948], ["O", 0.713, 0.7232, 0.3048], ["O", 0.7408, 0.6842, 0.5338], ["Al", 0.5597, 0.6783, 0.3149], ["N", 0.1205, 0.5248, 0.0537], ["N", 0.0274, 0.3758, 0.7564], ["Al", 0.9638, 0.4175, 0.2723], ["Al", 0.5176, 0.9776, 0.3914], ["N", 0.5412, 0.2484, 0.6732], ["N", 0.3865, 0.4671, 0.0332], ["N", 0.8034, 0.9187, 0.5156], ["N", 0.6814, 0.3297, 0.0731], ["N", 0.3286, 0.8996, 0.1582], ["Si", 0.9977, 0.7868, 0.8097], ["N", 0.4044, 0.4973, 0.7607], ["Al", 0.3963, 0.9484, 0.6419], ["Al", 0.0182, 0.1923, 0.4593], ["Al", 0.7582, 0.607, 0.2037], ["Al", 0.144, 0.6308, 0.9396], ["N", 0.3803, 0.3393, 0.3853], ["Al", 0.3752, 0.505, 0.4055], ["Al", 0.7666, 0.2065, 0.0059], ["Al", 0.2484, 0.8266, 0.2828], ["Al", 0.5634, 0.5273, 0.7894], ["N", 0.4995, 0.6184, 0.4585], ["N", 0.6845, 0.4067, 0.5145], ["N", 0.1778, 0.5846, 0.7618], ["N", 0.4005, 0.0875, 0.3438], ["N", 0.1396, 0.8462, 0.8044], ["N", 0.948, 0.7259, 0.4128], ["Si", 0.0327, 0.4029, 0.0302], ["Al", 0.4887, 0.8707, 0.1676], ["Al", 0.9451, 0.9418, 0.6083], ["N", 0.9417, 0.0932, 0.3413], ["O", 0.0098, 0.0319, 0.973], ["N", 0.3986, 0.2475, 0.903], ["O", 0.2963, 0.0139, 0.9782], ["Al", 0.7197, 0.4576, 0.9833], ["N", 0.6109, 0.412, 0.874], ["Al", 0.9858, 0.695, 0.5566], ["N", 0.7215, 0.6178, 0.0318], ["Al", 0.0134, 0.6622, 0.2925], ["Al", 0.0244, 0.5273, 0.7152], ["Al", 0.5119, 0.823, 0.8039], ["O", 0.0239, 0.5473, 0.5645], ["Al", 0.8453, 0.163, 0.6559], ["Al", 0.1501, 0.2848, 0.8043], ["N", 0.9888, 0.1, 0.5999], ["O", 0.8133, 0.4696, 0.263], ["Al", 0.3366, 0.0967, 0.8555], ["N", 0.926, 0.6778, 0.7186], ["N", 0.7625, 0.1894, 0.5226], ["N", 0.1802, 0.1973, 0.4861], ["O", 0.9657, 0.914, 0.1691], ["O", 0.502, 0.7038, 0.1377], ["N", 0.8027, 0.1079, 0.1271], ["N", 0.0879, 0.5174, 0.3097], ["N", 0.2912, 0.7732, 0.4295], ["Al", 0.0517, 0.1783, 0.0417], ["N", 0.984, 0.3138, 0.1463], ["Al", 0.8832, 0.9878, 0.057], ["Al", 0.5573, 0.2895, 0.9595], ["Al", 0.1609, 0.1111, 0.6275], ["Al", 0.1819, 0.8699, 0.4925], ["O", 0.5154, 0.8385, 0.3124], ["N", 0.912, 0.6624, 0.1644], ["N", 0.5194, 0.9129, 0.5361], ["O", 0.7211, 0.0458, 0.7115], ["N", 0.7825, 0.2906, 0.7257], ["Al", 0.8004, 0.7752, 0.4236], ["Al", 0.4546, 0.5393, 0.1572], ["N", 0.9979, 0.7263, 0.9497], ["Al", 0.2893, 0.3153, 0.518], ["N", 0.2611, 0.9959, 0.5677], ["N", 0.9681, 0.3426, 0.42], ["Al", 0.426, 0.3264, 0.7607], ["O", 0.556, 0.2443, 0.2455], ["N", 0.673, 0.823, 0.743], ["O", 0.6557, 0.5753, 0.6856], ["Al", 0.6371, 0.5571, 0.53], ["Al", 0.6657, 0.9187, 0.6083], ["O", 0.5751, 0.0066, 0.1431], ["N", 0.458, 0.0126, 0.7761], ["Al", 0.7742, 0.934, 0.8138], ["N", 0.6332, 0.1391, 0.9253], ["O", 0.058, 0.8365, 0.5799], ["Al", 0.3834, 0.5706, 0.9135], ["N", 0.177, 0.1182, 0.7874], ["O", 0.3367, 0.5562, 0.2601], ["Si", 0.0494, 0.0123, 0.2621], ["Al", 0.5918, 0.7107, 0.0078], ["Si", 0.6756, 0.2967, 0.6163], ["Al", 0.8888, 0.6152, 0.013], ["Al", 0.7582, 0.6934, 0.688], ["N", 0.2555, 0.4811, 0.5275], ["Al", 0.8005, 0.3259, 0.4387], ["Si", 0.4171, 0.2287, 0.2913], ["Al", 0.019, 0.7735, 0.1128], ["N", 0.8977, 0.4583, 0.9579], ["N", 0.9286, 0.9206, 0.7716], ["Al", 0.279, 0.0588, 0.135], ["Al", 0.6682, 0.3778, 0.2271], ["N", 0.1217, 0.0981, 0.1671], ["N", 0.5162, 0.86, 0.971], ["O", 0.9032, 0.2222, 0.932], ["Al", 0.7953, 0.0585, 0.4308], ["N", 0.1435, 0.7285, 0.2041], ["Al", 0.6104, 0.9965, 0.9955]]}, "run_times": ["r²SCAN and HSE06 on the channel's crystal in our DFT code (8 atoms): 8 s on 16 vCPUs (Intel Xeon).", "melt and quench of the insulator on the channel with PET-MAD, 10 runs (308 atoms): 922 to 2,103 s each on 16 vCPUs (AMD EPYC, Intel Xeon).", "r²SCAN relaxation of the stack in our DFT code, 10 runs (404 atoms): 132 to 825 s each on 16 vCPUs (AMD EPYC, Intel Xeon).", "melt, quench and vibrations of the glass with PET-MAD, on its energy's gradient, 6 runs (131 atoms): 4,932 to 5,283 s each on 4 vCPUs (AMD EPYC).", "r²SCAN relaxation of the glass in our DFT code, 6 runs (131 atoms): 84 to 414 s each on 16 vCPUs (AMD EPYC, Intel Xeon).", "levels of the glass in our DFT code, once with HSE06 and twice with dielectric-dependent PBE0, 6 runs (131 atoms): 136 to 345 s each on 16 vCPUs (AMD EPYC, Intel Xeon)."]}